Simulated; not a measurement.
{"formula": "ScRuRh2B", "space_group": "P4/mmm", "property": "plasma frequency and Fermi velocity", "method": {"name": "r²SCAN", "program": "The DFT code and BoltzTraP2 26.3.1", "known_error": "In our tests on 28 metals, its plasma frequencies missed the measured ones by 13% in the median and were mostly too high, most of all in the magnets Fe and FeSn, at 1.7 and 2.6 times the measured."}, "notes": ["BoltzTraP2 interpolated the bands from 270 irreducible k-points. The sums over the Fermi surface are at 300 K, without spin–orbit coupling. The plasma frequency is Drude's, unscreened. All electrons are taken to have one mean free path λ, which isn't calculated. Correlations that make electrons heavier are left out."], "structure": {"cell": {"a": 4.071, "c": 4.13}, "sites": [["Sc", "1a", 0, 0, 0], ["Ru", "1c", 0.5, 0.5, 0], ["Rh", "2e", 0, 0.5, 0.5], ["B", "1d", 0.5, 0.5, 0.5]], "relaxed_in": "r²SCAN", "starting_structure": "a calculated one from the Alexandria database"}, "values": {"plasma_frequency_eV": 4.16, "rms_fermi_velocity_1e5_m_per_s": 4.55, "resistivity_times_mean_free_path_1e-16_ohm_m2": 13.4, "lowest_plasma_frequency_eV": 3.79, "highest_plasma_frequency_eV": 4.83, "resistivity_times_mean_free_path_along_best_axis_1e-16_ohm_m2": 10.3, "resistivity_times_mean_free_path_along_worst_axis_1e-16_ohm_m2": 15.8}, "ground_state": {"method": "r²SCAN", "program": "dft", "energy_above_hull_meV_per_atom": 86, "magnetic_order": "none"}, "notes_on_the_results": {"notes": ["The plasma frequency is 3.79 eV in the ab plane and 4.83 along c, with a root mean square of 4.16. On their own k-mesh, these sums have 0.44 states per eV and atom at the Fermi level.", "The resistivity times λ is 15.8 × 10⁻¹⁶ Ω m² in the ab plane and 10.3 along c, with a harmonic mean of 13.4."]}, "run_times": {"this_property": ["r²SCAN single point with band energies, 3 runs (5 atoms, 640 k-points): from 9 s (bands at 320 k-points) to 12 s (bands at 270 k-points) on 4 vCPUs (AMD EPYC), summing to 31 s.", "BoltzTraP2, band interpolation and Boltzmann transport, 2 runs (5 atoms, 4 bands): 4 s (112 irreducible k-points) and 4 s (270 irreducible k-points) on 4 vCPUs.", "Together these used 2.6 vCPU-minutes."]}}